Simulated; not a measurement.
{"formula": "SrIr2Zn", "space_group": "R-3m", "property": "plasma frequency and Fermi velocity", "method": {"name": "r²SCAN", "program": "The DFT code and BoltzTraP2 26.3.1", "known_error": "In our tests on 28 metals, its plasma frequencies missed the measured ones by 13% in the median and were mostly too high, most of all in the magnets Fe and FeSn, at 1.7 and 2.6 times the measured."}, "notes": ["BoltzTraP2 interpolated the bands from 638 irreducible k-points. The sums over the Fermi surface are at 300 K, without spin–orbit coupling. The plasma frequency is Drude's, unscreened. All electrons are taken to have one mean free path λ, which isn't calculated. Correlations that make electrons heavier are left out.", "These are the figures of the magnetic order that is given, and can change much with that order."], "caution": "The crystal's structure or ground state is in some doubt; see the notes after the results.", "structure": {"cell": {"a": 4.414, "c": 16.207}, "sites": [["Sr", "3a", 0, 0, 0], ["Ir", "6c", 0, 0, 0.1778], ["Zn", "3b", 0, 0, 0.5]], "relaxed_in": "r²SCAN", "starting_structure": "a calculated one from the Alexandria database"}, "values": {"plasma_frequency_eV": 2.82, "rms_fermi_velocity_1e5_m_per_s": 3.19, "resistivity_times_mean_free_path_1e-16_ohm_m2": 22.5, "lowest_plasma_frequency_eV": 1.08, "highest_plasma_frequency_eV": 3.37, "resistivity_times_mean_free_path_along_best_axis_1e-16_ohm_m2": 15.5, "resistivity_times_mean_free_path_along_worst_axis_1e-16_ohm_m2": 245, "spin_polarisation_of_current_percent": 18}, "ground_state": {"method": "r²SCAN", "program": "dft", "energy_above_hull_meV_per_atom": 66, "magnetic_order": "ferromagnetic", "kind_of_order_is_decided_in_this_method": false}, "notes_on_the_results": {"notes": ["The plasma frequency is 3.37 eV in the ab plane and 1.08 along c, with a root mean square of 2.82.", "The resistivity times λ is 15.5 × 10⁻¹⁶ Ω m² in the ab plane and 245 along c, with a harmonic mean of 22.5.", "The mean plasma frequency is 2.16 eV for the majority spin and 1.81 eV for the minority spin, which add in squares. In these sums the two spins have 0.27 and 0.41 states per eV and atom, with root-mean-square velocities of 3.86 and 2.64 × 10⁵ m/s. With one relaxation time, the current's spin polarisation is 18%, in favour of the majority spin.", "The remaining notes are on the crystal's structure and ground state.", "The magnetic order is undecided, since the lowest states are too close to rank with confidence. DFT often gives a metal weak moments that the real one lacks, so this one's may not be real."]}, "run_times": {"this_property": ["r²SCAN single point with band energies, 5 runs (4 atoms, 2,560 k-points, spin-polarised): from 10 s (bands at 101 k-points) to 21 s (bands at 638 k-points) on 16 vCPUs (AMD EPYC), summing to 87 s.", "BoltzTraP2, band interpolation and Boltzmann transport, 3 runs (4 atoms, 5 bands): from 8 s (264 irreducible k-points) to 12 s (638 irreducible k-points) on 4 vCPUs (AMD EPYC), summing to 29 s.", "Together these used 25 vCPU-minutes."]}}